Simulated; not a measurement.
{"formula": "AgZn2PuO6", "space_group": "P1", "property": "orbital make-up of the electronic states", "method": {"name": "r²SCAN+U (U = 1 eV on Pu), with Löwdin's projections of the states", "program": "dft", "known_error": "We haven't tested it with a U on an f shell, and without a U another choice of orbitals often changes a share by 10 to 60% of itself, and typically moves a centre by 0.1 eV, or by 0.3 for an early metal's d and 0.7 for a metal's p."}, "notes": ["The DFT code projects the states on free atoms' orbitals, made orthogonal by Löwdin's method, and our own script averages over energy, so counts and shares are approximate.", "A shell's centre is the mean energy of the middle 80% of its filled states, over all its element's atoms, and its marks are the means around their 10% and 90% points. Its count includes its share of the bonds, so a formally empty shell has one too.", "What a shell has below the lowest energy that is counted, as in the 2s bands of N, O and F, is left out, so its count can be short.", "In our tests against measurement (in arXiv:1505.05245 and arXiv:2007.11150), r²SCAN put the d states of Zn and Cd 1.6 to 3.2 eV too high.", "Energies are from the valence-band top, and states are counted down to −12 eV, or −17 for Zn 3d. A shell may have gaps between its marks, so its centre is a mean and needn't be a level. Weight in a distant band can pull a mark far out, and the centre too.", "The U lowers the filled states of the shell that it acts on and raises the empty ones, so these figures depend on its size.", "In reality the 5f states of Pu are much changed by spin–orbit coupling and by correlation, which are left out, so their figures are only a rough guide.", "The shares of the highest filled and the lowest empty state are means over any states that are degenerate with them. Those within 0.3 eV can differ, since a flatter band nearby can outweigh that state.", "The rest of the states lies in shells that aren't named, such as most elements' outer s, or in no orbital, as between the atoms. Most metals' empty p shells aren't projected on, so their neighbours' counts and shares take in part of that weight.", "The d shell of Pu is wide enough to take in part of the neighbours' states, so its weight in the filled states can be too high.", "The remaining notes are on the crystal's structure and ground state.", "r²SCAN+U can choose the wrong magnetic order, or give one to a crystal that really has none."], "caution": "The crystal's structure or ground state is in some doubt; see the notes after the results.", "structure": {"cell": {"a": 5.221, "b": 5.545, "c": 5.573, "alpha": 72.35, "beta": 64.96, "gamma": 66.07}, "sites": [["Ag", "1a", 0, 0, 0], ["Zn", "1a", 0.2519, 0.1152, 0.3952], ["Zn", "1a", 0.6801, 0.8173, 0.8142], ["Pu", "1a", 0.5068, 0.4945, 0.4826], ["O", "1a", 0.0975, 0.7945, 0.6854], ["O", "1a", 0.3315, 0.4873, 0.2605], ["O", "1a", 0.3787, 0.1206, 0.7034], ["O", "1a", 0.612, 0.857, 0.1859], ["O", "1a", 0.6876, 0.5015, 0.7055], ["O", "1a", 0.9169, 0.2311, 0.2743]], "relaxed_in": "r²SCAN+U (U = 1 eV on Pu)", "starting_structure": "a calculated one from the Alexandria database"}, "values": {"filled_shells": {"Ag 4d": {"electrons_per_atom": 9.4, "centre_eV": -3.41, "lower_mark_eV": -5.4, "upper_mark_eV": -1.5}, "Zn 3d": {"electrons_per_atom": 9.9, "centre_eV": -5.38, "lower_mark_eV": -6.2, "upper_mark_eV": -3.1}, "Pu 6d": {"electrons_per_atom": 1.6, "centre_eV": -4.59, "lower_mark_eV": -6.4, "upper_mark_eV": -2.3}, "Pu 5f": {"electrons_per_atom": 4.8, "centre_eV": -2.38, "lower_mark_eV": -4.4, "upper_mark_eV": -0.9}, "O 2p": {"electrons_per_atom": 4.8, "centre_eV": -3.35, "lower_mark_eV": -6.0, "upper_mark_eV": -1.3}}, "shares_within_0.3_eV_of_the_valence_band_top_percent": {"O 2p": 51, "Ag 4d": 29, "Pu 5f": 12, "Zn 3d": 1, "Pu 6d": 1, "the rest": 5}, "shares_within_0.3_eV_of_the_conduction_band_bottom_percent": {"O 2p": 36, "Ag 4d": 28, "Pu 5f": 28, "Pu 6d": 1, "Zn 3d": 1, "the rest": 5}, "shares_of_the_highest_filled_state_percent": {"O 2p": 50, "Ag 4d": 26, "Pu 5f": 17, "Zn 3d": 2, "the rest": 5}, "shares_of_the_lowest_empty_state_percent": {"O 2p": 42, "Ag 4d": 39, "Pu 5f": 10, "Pu 6d": 3, "Zn 3d": 1, "the rest": 6}}, "ground_state": {"method": "r²SCAN+U", "program": "dft", "energy_above_hull_meV_per_atom": 137, "magnetic_order": "antiferromagnetic"}, "notes_on_the_results": {"notes": ["The remaining notes are on the crystal's structure and ground state.", "The ground state's moments on plutonium are the spins alone, without the orbital moments that spin–orbit coupling brings. The real moments on plutonium, and their order, may be quite different, or they may vanish.", "The electrons with a U may settle in several states, and this is the lowest that a search found in this cell.", "The crystal has moments on Ag, which has no U, and in our tests on such compounds the gap in r²SCAN+U was typically a third of HSE06's."]}, "run_times": {"this_property": ["r²SCAN+U single point with density of states (20 atoms, 120 k-points, 700-point k-mesh for the density of states, spin-polarised): 6.9 min on 16 vCPUs (Intel Xeon)."]}}